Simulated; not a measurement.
{"formula": "La5AsTe5", "space_group": "C2/m", "property": "band gap", "method": {"name": "HSE06, without phonons or spin–orbit coupling, but for the values that name the coupling", "program": "dft", "known_error": "In our tests HSE06 closed several narrow gaps, of up to 0.3 eV, and an optical one of 0.75 eV. A zero can also be false where the real crystal has a lower symmetry."}, "notes": ["The calculation keeps the crystal's symmetry, so it could miss a gap that needs orbitals or charges to order, or atoms to pair."], "values": {"band_gap_eV": 0.0, "band_gap_with_spin_orbit_eV": 0.0}, "structure": {"cell": {"a": 14.337, "b": 6.398, "c": 9, "beta": 108.57}, "sites": [["La", "2a", 0, 0, 0], ["La", "4i", 0.3415, 0, 0.6775], ["La", "4i", 0.3424, 0, 0.1629], ["As", "2b", 0, 0.5, 0], ["Te", "2d", 0, 0.5, 0.5], ["Te", "4i", 0.1696, 0, 0.3358], ["Te", "4i", 0.1646, 0, 0.827]], "relaxed_in": "r²SCAN+rVV10", "starting_structure": "a guess, made by putting other elements into a known structure and scaling its cell"}, "ground_state": {"method": "r²SCAN+rVV10", "program": "dft", "energy_above_hull_meV_per_atom": 39, "band_gap_eV": 0.0, "band_gap_with_spin_orbit_eV": 0.0, "magnetic_order": "none"}, "notes_on_the_results": {"notes": ["When HSE06 is made self-consistent with spin–orbit coupling, there is still no gap."]}, "run_times": {"this_property": ["HSE06 single point with band energies (11 atoms, 36 k-points, bands at 9 k-points): 60 s on 16 vCPUs (AMD EPYC).", "r²SCAN+SOC single point with band energies (11 atoms, 72 k-points, with a search for the band edges over many further k-points): 61 s on 16 vCPUs (AMD EPYC).", "HSE06+SOC single point with band energies (11 atoms, 36 k-points, bands at 1 k-point): 2.6 min on 32 vCPUs (AMD EPYC).", "r²SCAN single point (11 atoms, 30 k-points): 12 s on 4 vCPUs (AMD EPYC).", "r²SCAN single point (11 atoms, 240 k-points): 15 s on 16 vCPUs (AMD EPYC).", "r²SCAN single point with band energies (11 atoms, 135 k-points, bands at 164 k-points): 21 s on 16 vCPUs (AMD EPYC).", "Together these used 2.1 vCPU-hours."]}}